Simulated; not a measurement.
{"formula": "Sc2Mn3Co", "space_group": "C2/m", "property": "plasma frequency and Fermi velocity", "method": {"name": "r²SCAN", "program": "The DFT code and BoltzTraP2 26.3.1", "known_error": "In our tests on 28 metals, its plasma frequencies missed the measured ones by 13% in the median and were mostly too high, most of all in the magnets Fe and FeSn, at 1.7 and 2.6 times the measured."}, "notes": ["BoltzTraP2 interpolated the bands from 595 irreducible k-points. The sums over the Fermi surface are at 300 K, without spin–orbit coupling. The plasma frequency is Drude's, unscreened. All electrons are taken to have one mean free path λ, which isn't calculated. Correlations that make electrons heavier are left out.", "These are the figures of the magnetic order that is given, and can change much with that order.", "The remaining notes are on the crystal's structure and ground state.", "r²SCAN puts the magnetic metals Cr, Fe and Co too low in energy beside many of their compounds, so one that has been made can seem unstable, most of all where that element is among its competing phases.", "r²SCAN can give a metal moments that are too large, or that the real one lacks, and can choose the wrong order.", "r²SCAN's large moments on Mn made several metals' volumes over 5% too large in our tests."], "caution": "The crystal's structure or ground state is in some doubt; see the notes after the results.", "structure": {"cell": {"a": 8.534, "b": 5.225, "c": 5.095, "beta": 125.23}, "sites": [["Sc", "4i", 0.3732, 0, 0.6214], ["Mn", "2a", 0, 0, 0], ["Mn", "4e", 0.25, 0.25, 0], ["Co", "2c", 0, 0, 0.5]], "relaxed_in": "r²SCAN", "starting_structure": "a calculated one from the Alexandria database"}, "values": {"plasma_frequency_eV": 3.26, "rms_fermi_velocity_1e5_m_per_s": 2.9, "resistivity_times_mean_free_path_1e-16_ohm_m2": 14.7, "lowest_plasma_frequency_eV": 2.84, "highest_plasma_frequency_eV": 3.59, "resistivity_times_mean_free_path_along_best_axis_1e-16_ohm_m2": 11.2, "resistivity_times_mean_free_path_along_worst_axis_1e-16_ohm_m2": 20.5, "spin_polarisation_of_current_percent": 15}, "ground_state": {"method": "r²SCAN", "program": "dft", "energy_above_hull_meV_per_atom": 26, "magnetic_order": "ferrimagnetic"}, "notes_on_the_results": {"notes": ["The plasma frequency is 3.59 eV along c, 3.30 along b and 2.84 normal to the bc plane, with a root mean square of 3.26.", "The resistivity times λ is 11.2 × 10⁻¹⁶ Ω m² at 3° from c, 15.2 along b and 20.5 at 3° from the normal to the bc plane, with a harmonic mean of 14.7.", "The mean plasma frequency is 2.47 eV for the majority spin and 2.12 eV for the minority spin, which add in squares. In these sums the two spins have 0.35 and 0.39 states per eV and atom, with root-mean-square velocities of 3.21 and 2.60 × 10⁵ m/s. With one relaxation time, the current's spin polarisation is 15%, in favour of the majority spin.", "The remaining notes are on the crystal's structure and ground state.", "The crystal's relaxation began in space group R-3m with 6 atoms in the primitive cell, and didn't keep that symmetry.", "A non-collinear magnetic order, of which none was calculated, is likely to be lower."]}, "run_times": {"this_property": ["r²SCAN single point with band energies, 3 runs (6 atoms, 10×10×10 k-mesh, spin-polarised): from 15 s (bands at 320 k-points) to 24 s (bands at 205 k-points) on 16 vCPUs, summing to 55 s.", "BoltzTraP2, band interpolation and Boltzmann transport, 2 runs (6 atoms, 12 bands): 5 s (205 irreducible k-points) and 6 s (595 irreducible k-points) on 4 vCPUs (Intel Xeon).", "Together these used 15 vCPU-minutes."]}}